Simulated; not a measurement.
{"formula": "HgIn2Se3S", "space_group": "P1", "property": "spin–orbit splittings at the band edges", "method": {"name": "r²SCAN with spin–orbit coupling", "program": "dft", "known_error": "In our tests on 11 semiconductors with no atom heavier than tellurium, r²SCAN's split-off energies were typically 5% under the measured ones (in Carrier and Wei, arXiv:cond-mat/0403409), while its gaps are usually too narrow, and its spin splittings have had only one test against measurement (Sakano et al., arXiv:1205.3005)."}, "notes": ["The bands, and so the gap, were made self-consistent with spin–orbit coupling, with no atom moved.", "The remaining notes are on the crystal's structure and ground state.", "Without spin–orbit coupling, a narrow gap in r²SCAN+rVV10 of a compound of Sb, Te, Hg or Tl can be too wide as well as too narrow."], "values": {"r²SCAN_gap_without_the_coupling_eV": 1.14, "r²SCAN_gap_with_the_coupling_eV": 1.05, "valence_top_at": "Γ", "conduction_bottom_at": "Γ", "valence_split_off_energy_eV": 0.28, "valence_spin_splitting_meV": 0, "valence_spin_splitting_coefficient_α_eV_Å": 0.2, "conduction_spin_splitting_meV": 0, "conduction_spin_splitting_coefficient_α_eV_Å": 0.18}, "structure": {"cell": {"a": 5.815, "b": 5.837, "c": 7.047, "alpha": 65.5, "beta": 65.67, "gamma": 89.54}, "sites": [["Hg", "1a", 0, 0, 0], ["In", "1a", 0.2484, 0.7509, 0.5065], ["In", "1a", 0.4924, 0.5039, 1.0007], ["Se", "1a", 0.0859, 0.1399, 0.2827], ["Se", "1a", 0.6266, 0.5799, 0.2812], ["Se", "1a", 0.8568, 0.3732, 0.7209], ["S", "1a", 0.3952, 0.8861, 0.7366]], "relaxed_in": "r²SCAN+rVV10", "starting_structure": "a calculated one from the Open Quantum Materials Database"}, "ground_state": {"method": "r²SCAN+rVV10", "program": "dft", "energy_above_hull_meV_per_atom": 16, "magnetic_order": "none"}, "notes_on_the_results": {"notes": ["Without the coupling, the valence edge at Γ has three levels within 215 meV. With it, the second pair of levels there lies 105 meV lower than the first, and the third 393 meV lower. That fits one threefold level which the crystal field has split, with a split-off energy of 283 meV, though the levels' orbitals weren't examined.", "Without the coupling, the conduction edge isn't a threefold level that lies clear of the other bands, so it gets no split-off energy.", "Spins at the valence edge: the band's two branches lie within 1 meV of each other. Near Γ they part by 2αk, with a linear coefficient α of 0.20 eV Å roughly along [1 −1 0], 0.07 roughly along [3 3 −1], and next to nothing at right angles to both. The spins keep mostly to one axis, roughly along [2 2 −3]. Their component along it makes up 100% of their squared length, with each direction of k weighted by its splitting squared. But the spin–orbit field that splits the branches keeps less to one axis than the spins do, since they follow it more fully along some axes than along others. The field's share, which is the largest α² over the sum of α² along α's three principal axes, is 90%, and counts as the overall share. Rashba's pattern makes up 51% of the spins' squared length, with the same weights.", "Spins at the conduction edge: the band's two branches lie within 1 meV of each other. Near Γ they part by 2αk, with a linear coefficient α of 0.18 eV Å roughly across [1 1 −1] and next to nothing along it. The spins circle round the point at right angles to k, in Rashba's pattern. Their component along any one axis makes up at most 52% of their squared length, with each direction of k weighted by its splitting squared. Rashba's pattern makes up 98% of the spins' squared length, with the same weights."]}, "run_times": {"this_property": ["r²SCAN single point (7 atoms, 4×4×4 k-mesh): 27 s on 4 vCPUs (Intel Xeon).", "r²SCAN single point (7 atoms, 240 k-points): 19 s on 16 vCPUs (Intel Xeon).", "r²SCAN single point with band energies (7 atoms, 4×4×4 k-mesh, bands at 196 k-points): 8 s on 16 vCPUs (Intel Xeon).", "r²SCAN single point with band energies (7 atoms, 4×4×4 k-mesh, bands at 7 k-points): 19 s on 4 vCPUs (Intel Xeon).", "r²SCAN+SOC single point with band energies (7 atoms, 4×4×4 k-mesh, with a search for the band edges over many further k-points): 70 s on 16 vCPUs (Intel Xeon).", "Together these used 29 vCPU-minutes."]}}